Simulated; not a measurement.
{"title": "Infrared bands before and after a step. Si₂H₆(g) → SiH₃* + SiH₃*, at the two atoms of one dimer (bare Si and bare Si) on otherwise H-covered Si₀.₂₅Ge₀.₇₅(001)-2×1", "sort": "dissociative adsorption", "process": "epitaxy on Si₀.₂₅Ge₀.₇₅ from the vapour, or its doping, pretreatment or contamination", "equation": "Si₂H₆(g) → SiH₃* + SiH₃*", "surface": "H-covered Si₀.₂₅Ge₀.₇₅(001)-2×1: rows of dimers, eight to a cell. Each dangling bond bears H, except at the reacting site. The site is the two atoms of one dimer (Si and Si), which are bare. What it costs to uncover a site isn't counted. In the equation, * marks a group on the surface.", "molecules": ["disilane"], "series": [{"series": "dissociative adsorption, as the crystal changes (reaction: Si₂H₆(g) → SiH₃* + SiH₃*; face: (001)-2×1; cover of the other sites: H; site: the two atoms of one dimer)", "what_changes": "the crystal", "here": "Si₀.₂₅Ge₀.₇₅, at the two atoms of one dimer (bare Si and bare Si)"}, {"series": "dissociative adsorption, as the reaction changes (crystal: Si₀.₂₅Ge₀.₇₅; face: (001)-2×1; cover of the other sites: H; at the two atoms of one dimer (bare Si and bare Si))", "what_changes": "the reaction", "here": "Si₂H₆(g) → SiH₃* + SiH₃*"}, {"series": "dissociative adsorption, as the strain changes (reaction: Si₂H₆(g) → SiH₃* + SiH₃*; crystal: Si₀.₂₅Ge₀.₇₅; face: (001)-2×1; cover of the other sites: H; at the two atoms of one dimer (bare Si and bare Si))", "what_changes": "the strain", "here": "none"}], "method": {"structures": "The slab has 7 atomic layers, and was built at the weighted mean of the r²SCAN+rVV10 lattice constants of Si and Ge. Its atoms are in one fixed random arrangement, apart from the site's, and other arrangements would give other values. Its lowest two layers are held, as is the underside's ending of H. The top's reconstruction and cover were chosen, and weren't tested against others. A learned potential (or in a few steps a rule) proposed the step's product, and r²SCAN+rVV10 in our DFT code relaxed it and the surface before the step. Lower forms may exist. The periodic cell is 15.84 by 15.84 Å at 90°, with about 10 Å of vacuum along z. For this record each method relaxed all but the 64 held atoms again, in that same cell, by our quasi-Newton optimiser on VASP's forces, to 0.015 eV/Å unless a doubt says otherwise.", "dft": "Plane-wave PAW DFT in VASP 6.6.1, with a cutoff of 520 eV, the single k-point (0.25, 0.25), Gaussian smearing of 0.02 eV, a dipole correction, and no spin unless a note says so. The slab's Ge has no semicore shells, but for some or all of the atoms that move. A value is r²SCAN+rVV10's unless it names another method.", "vibrations": "Each method's force constants are from central differences of its forces, at ±0.03 Å, or ±0.015 Å for an H on C, N, O, F or another H. Only the atoms whose positions are listed move: the added and the reacting groups, some other groups whose bond to H the step stretches, shortens or turns, and some of the atoms that hold them. The others are held in place, and atoms that a translation of the slab relates share their constants.", "bands": "A band gathers nearby modes with one assignment, and gives their summed intensity and their mean wavenumber, weighted by the intensities of r²SCAN+rVV10's modes. Another method's modes, and those with every moving H replaced by D, are matched by overlap, and left out where that is poor. Modes under 300 cm⁻¹ aren't given, nor the slab's own, nor most that are dark because like groups move out of phase. A band's coupling is the kinetic energy that the held neighbours would have as free masses, as a share of its own. It's stated from 4%, where the band is less sure, and the band is left out from 8%, or from 30% for a ligand's own motion. Some that are given still lie among the slab's own phonons, and would mix with them.", "assignments": "Our code makes the assignments, by each bond's share of the potential energy and the bends' kinetic energies. Shares are rough for bends, and for bonds in a ring or a bridge, so a name with a share under half is unsure too. “On” lists a group's bonded neighbours, and a dash says nothing of a bond's order. Symmetric and antisymmetric compare a bridge's bonds to like atoms, and otherwise the like bonds of the atom that is named first. A force constant is the Cartesian one between the bond's two atoms, along the bond, and not a valence one.", "intensities": "An intensity is the usual double-harmonic one, per mole of cells, for only the named directions of the field. The normal one is from the slope of the whole cell's dipole, so it includes the slab's screening, and is that for a field in the vacuum. That slope is found from the forces in fields of ±0.1 V/Å. The in-plane one sums both directions, from PBEsol's Born charges by perturbation theory, with no dipole correction. These are rough on so few k-points, and what their sum misses zero by is taken off the slab's own heavy atoms. ", "anharmonicity": "“With anharmonicity” is an estimate for stretches of H, which takes each bond as a Morse oscillator whose exponent is from DFT's forces at ±0.06 Å, with one exponent for all of a carbon's H. It's rough for hydrogen-bonded groups."}, "known_errors": ["Against 31 measured bands of groups on semiconductors, r²SCAN+rVV10's wavenumbers (with anharmonicity for stretches of H, and otherwise harmonic) are a median 0.6% off, or 12 cm⁻¹, with 12 too high. 30 are within 6%, and the worst is 7% off. Of 23 differences of 20 cm⁻¹ or more between like bands, 23 have the right sign, and their median error is 30%. That passed our marks, which were a median of 2.5%, nine in ten within 6%, four signs in five, and differences to 50%.", "Intensities weren't checked on surfaces. In 21 measured bands of 8 small gases, r²SCAN+rVV10's are a median 18% off, and lie between 0.7 and 1.6 times the measured ones, which are themselves unsure by 10 to 20%.", "On 10 structures, letting one more shell of atoms move moved the bands above 1200 cm⁻¹ by a median of under 0.1% (at most 0.9%), and moved or split the lower ones by a median 0.7% (at most 7.4%). The former's intensities of over 10 km/mol changed by a median of under 1% (at most 87%).", "On 10 structures, a cutoff of 800 eV with finer grids (or on a metal a finer k-mesh and semicore shells) moved the bands above 1200 cm⁻¹ by a median 0.4% (at most 0.9%), and moved or split the lower ones by a median 0.2% (at most 2.1%). The former's intensities of over 10 km/mol changed by a median 3% (at most 25%).", "Wavenumbers are unscaled, and are for this one structure at rest, with its periodic images moving in phase. Overtones, Fermi resonances, line widths, temperature, other conformers and sites, and coupling to groups that are held are all left out."], "after_the_step": {"moving_atoms": "Si₄H₆", "modes_given": "18 of 30", "bands": [{"assignment": "antisymmetric Si–H stretch of SiH₃ on Si", "at": "Si159 Si160", "modes": 4, "harmonic_per_cm": {"r²SCAN+rVV10": 2208, "rev-vdW-DF2": 2140, "PBEsol": 2141}, "range_per_cm": [2205, 2211], "with_anharmonicity_per_cm": 2131, "harmonic_with_D_per_cm": 1595, "bond_Å": {"r²SCAN+rVV10": 1.486, "rev-vdW-DF2": 1.497, "PBEsol": 1.501}, "force_constant_eV_per_Å2": 16.5}, {"assignment": "symmetric Si–H stretch of SiH₃ on Si", "at": "Si159 Si160", "modes": 2, "harmonic_per_cm": {"r²SCAN+rVV10": 2194, "rev-vdW-DF2": 2124, "PBEsol": 2123}, "with_anharmonicity_per_cm": 2117, "harmonic_with_D_per_cm": 1561, "bond_Å": {"r²SCAN+rVV10": 1.486, "rev-vdW-DF2": 1.497, "PBEsol": 1.501}, "force_constant_eV_per_Å2": 16.5}, {"assignment": "antisymmetric deformation of SiH₃ on Si", "at": "Si159 Si160", "modes": 4, "harmonic_per_cm": {"r²SCAN+rVV10": 935, "rev-vdW-DF2": 903, "PBEsol": 885}, "range_per_cm": [933, 939], "harmonic_with_D_per_cm": 670}, {"assignment": "umbrella of SiH₃ on Si", "at": "Si159 Si160", "modes": 2, "harmonic_per_cm": {"r²SCAN+rVV10": 856, "rev-vdW-DF2": 827, "PBEsol": 803}, "range_per_cm": [849, 865], "by_field_per_cm": {"normal": 865, "in_plane": 850}, "harmonic_with_D_per_cm": 638}, {"assignment": "rock of SiH₃ on Si", "at": "Si159 Si160", "share_percent": 77, "mixed_with": "motion of the slab's own bonds (20%)", "modes": 4, "harmonic_per_cm": {"r²SCAN+rVV10": 516, "rev-vdW-DF2": 497, "PBEsol": 486}, "range_per_cm": [511, 530], "harmonic_with_D_per_cm": 406, "normal_intensity_km_per_mol": {"r²SCAN+rVV10": 0.8, "rev-vdW-DF2": 0.8, "PBEsol": 0.7}}, {"assignment": "Si–Si stretch of SiH₃ on Si", "at": "Si159 Si160", "share_percent": 74, "mixed_with": "motion of the slab's own bonds (25%)", "modes": 2, "harmonic_per_cm": {"r²SCAN+rVV10": 465, "rev-vdW-DF2": 449, "PBEsol": 450}, "harmonic_with_D_per_cm": 462, "normal_intensity_km_per_mol": {"r²SCAN+rVV10": 0.0, "rev-vdW-DF2": 0.0, "PBEsol": 0.0}, "bond_Å": {"r²SCAN+rVV10": 2.332, "rev-vdW-DF2": 2.344, "PBEsol": 2.337}, "force_constant_eV_per_Å2": 9.2}], "positions_Å": "Si11 8.72 7.97 14.03; Si12 11.13 7.95 14.02; Si159 7.87 8.05 16.20; Si160 11.98 7.99 16.19; H161 11.55 9.23 16.90; H162 11.50 6.81 16.96; H163 13.46 7.96 16.15; H164 6.39 8.13 16.15; H165 8.39 9.24 16.91; H166 8.26 6.83 16.96"}, "difference_spectrum": {"about": "r²SCAN+rVV10's harmonic spectrum of the moving groups alone, after the step less before, for a field along the normal, with Gaussian lines 20 cm⁻¹ wide at half height. These are its largest peaks above 1000 cm⁻¹ that come from the bands given, each as the km/mol of one line of the same height. A band that only shifts makes a loss beside a gain, though one of the two can be too low or too weak to be listed. Gases aren't included. Nor are any groups that were held, whose intensities can change by as much or more, as an adsorbate screens or turns them.", "peaks": [{"per_cm": 2197, "mostly": "symmetric Si–H stretch of SiH₃ on Si"}]}, "notes": ["No bands were calculated before the step, where the reacting site has only bare atoms."], "run_times": ["r²SCAN+rVV10 relaxation in VASP, after a rough warm-up in PBEsol (166 atoms): 1,085 s on 32 vCPUs (AMD EPYC).", "r²SCAN+rVV10 force constants and dipole derivatives by finite differences in VASP, after a rough warm-up in PBEsol, 3 runs (166 atoms): 6,735 to 19,424 s each on 32 vCPUs (AMD EPYC, Intel Xeon).", "r²SCAN+rVV10 forces in two fields along the normal in VASP, after a rough warm-up in PBEsol (166 atoms): 951 s on 32 vCPUs (AMD EPYC).", "rev-vdW-DF2 relaxation in VASP, after a rough warm-up in PBEsol (166 atoms): 2,151 s on 16 vCPUs (AMD EPYC).", "rev-vdW-DF2 force constants and dipole derivatives by finite differences in VASP, after a rough warm-up in PBEsol, 2 runs (166 atoms): 8,073 to 14,202 s each on 16 vCPUs (AMD EPYC).", "rev-vdW-DF2 forces in two fields along the normal in VASP, after a rough warm-up in PBEsol (166 atoms): 884 s on 16 vCPUs (AMD EPYC).", "PBEsol relaxation in VASP, after a rough warm-up in PBEsol (166 atoms): 838 s on 16 vCPUs (AMD EPYC).", "PBEsol force constants and dipole derivatives by finite differences in VASP, after a rough warm-up in PBEsol, 2 runs (166 atoms): 3,468 to 7,017 s each on 16 vCPUs (AMD EPYC).", "PBEsol Born charges by perturbation theory in VASP, after a rough warm-up in PBEsol (166 atoms): 1,740 s on 16 vCPUs (AMD EPYC).", "PBEsol forces in two fields along the normal in VASP, after a rough warm-up in PBEsol (166 atoms): 774 s on 16 vCPUs (AMD EPYC)."]}